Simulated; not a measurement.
{"formula": "Ce2S3", "space_group": "Pnma", "property": "relaxed structure and formation energy", "method": {"name": "r²SCAN", "program": "dft", "known_error": "On compounds other than oxides and halides in our tests, it missed measured formation enthalpies by 0.06 eV per atom and volumes by 1.6% on average."}, "notes": ["One compound that might be among its lowest competing phases, Ce₁₅S₂₂ (structure by analogy, space group C2/m, with 37 atoms in its primitive cell), went uncalculated, so the energy above the hull may be too low.", "A learned potential took the relaxation's first steps, and DFT finished it. No distortion of lower symmetry was looked for, except any that an order of spins or orbitals brings, so the crystal may be unstable against one.", "The hull is built from a list of measured and predicted phases of these elements, in the same method. Most of those were relaxed by a learned potential and then loosely by DFT, which in a few left the potential's cell as it was.", "A label such as Ce1 counts that element's sites, in the structure's order.", "The formation energy is relative to fcc Ce and orthorhombic S₈.", "r²SCAN leaves the 4f electron of trivalent Ce at the Fermi level, which can make an insulator a metal. A partly filled 4f shell has several states in r²SCAN, and a calculation can end in one that is up to 0.1 eV per atom above the lowest.", "r²SCAN can give a metal moments that are too large, or that the real one lacks, and can choose the wrong order.", "The moment on Ce is the spin alone, without the orbital moment, which opposes the spin and is usually larger."], "caution": "Some of these results are doubtful; see the notes after them.", "values": {"formation_energy_eV_per_atom": -2.423, "energy_above_hull_meV_per_atom": 0, "cohesive_energy_eV_per_atom": 5.78, "band_gap_eV": 0.0, "states_at_fermi_level_per_eV_per_atom": 0.19, "unenhanced_sommerfeld_coefficient_mJ_per_K2_per_mol_of_atoms": 0.45, "density_g_per_cm3": 5.14, "volume_Å3_per_atom": 24.31, "magnetic_order": "ferromagnetic", "kind_of_order_is_decided_in_this_method": false, "net_moment_μB_per_formula_unit": 2.0, "dimensions_of_bonding": 3, "is_polar": false, "nearest_neighbours_Å": {"Ce–S": 2.84}, "neighbours": {"Ce1": "8 S at 2.84 to 3.24 Å", "Ce2": "7 S at 2.85 to 3.02 Å", "S1": "5 Ce at 2.85 to 3.24 Å", "S2": "5 Ce (2 at 2.84, 1 at 2.91 and 2 at 3.00 Å)", "S3": "5 Ce (2 at 2.87, 1 at 2.98 and 2 at 2.99 Å)"}, "lowest_mixture_of_other_formulas": [{"formula": "Ce5S7", "space_group": "C2/m", "share_of_atoms": 0.6, "formation_energy_eV_per_atom": -2.391, "structure_is_by_analogy": true}, {"formula": "Ce3S5", "space_group": "Pnma", "share_of_atoms": 0.4, "formation_energy_eV_per_atom": -2.314, "structure_is_by_analogy": true}], "energy_above_that_mixture_meV_per_atom": -62}, "measured": ["Measured at an unlisted temperature: a = 7.532 Å, b = 4.097 Å and c = 15.728 Å (Schleid and Lauxmann, Zeitschrift für anorganische und allgemeine Chemie 625, 1053, 1999; COD 1521889). The relaxed volume is 0.1% larger. In the measured cell, the relaxed fractional coordinates put every atom within 0.07 Å of its measured place.", "Measured on Ce2S3 (phase not stated): band gap 2.1 eV.", "Measured on Ce2S3 (phase not stated): band gap 2.0 eV.", "Measured on Ce2S3 (phase not stated): cohesive energy 695.88 kcal/mol, or 6.0353 eV per atom.", "Measured on Ce2S3 (phase not stated): cohesive energy 695.88 kcal/mol.", "Measured: density 5.18 g/cm³ (α).", "Measured: density 4.95 g/cm³ (α, pycnometry).", "Measured on Ce2S3 (phase not stated): formation enthalpy -298.7 kcal/mol (298 K).", "Measured on Ce2S3 (phase not stated): formation enthalpy -298.7 kcal/mol, or -2.591 eV/atom (298 K).", "Measured: volume 24.27 Å³/atom (diffraction)."], "structure": {"cell": {"a": 7.572, "b": 4.098, "c": 15.665}, "sites": [["Ce", "4c", 0.1375, 0.25, 0.2074], ["Ce", "4c", 0.2631, 0.25, 0.9577], ["S", "4c", 0.0123, 0.25, 0.392], ["S", "4c", 0.1507, 0.25, 0.7803], ["S", "4c", 0.3732, 0.25, 0.5682]], "relaxed_in": "r²SCAN", "before_relaxation": {"source": "a measured one from the Crystallography Open Database", "space_group": "Pnma", "cell": {"a": 7.532, "b": 4.097, "c": 15.728}, "sites": [["Ce", "4c", 0.1439, 0.25, 0.2043], ["Ce", "4c", 0.2648, 0.25, 0.9557], ["S", "4c", 0.0098, 0.25, 0.3907], ["S", "4c", 0.1465, 0.25, 0.7804], ["S", "4c", 0.3725, 0.25, 0.5667]]}}, "notes_on_the_results": {"notes": ["The states at the Fermi level are averaged over about 0.1 eV. Its bands overlap so little that this average may be what gives it most of them, so they and the Sommerfeld coefficient are only rough.", "Learned potentials relaxed some other structures of this formula and put them higher, and DFT didn't calculate them, so one may still be lower. The nearest are in space groups P2_1/m and I-42d, and are estimated to lie about 20 and 20 meV per atom higher.", "The relaxed crystal is itself among the listed phases, one from the Materials Project, and the Materials Project or the COD lists a sample in its space group.", "The magnetic order is undecided, since the lowest states are too close to rank with confidence.", "It has no gap, as the valence and conduction bands overlap, by at least 0.05 eV.", "Its bands, in r²SCAN, touch or overlap only slightly, and that functional can close a real gap."]}, "run_times": {"relaxation_and_ground_state": ["r²SCAN single point, 2 runs (20 atoms): 96 s (80 k-points, light settings) and 4.6 min (24 k-points, spin-polarised) on 4 vCPUs (AMD EPYC).", "r²SCAN single point, 49 runs (spin-polarised): from 1.9 min to 41 min (both of those: 20 atoms, 80 k-points, light settings) on 16 vCPUs (AMD EPYC), summing to 12 h.", "r²SCAN single point, 2 runs (20 atoms, 180 k-points, spin-polarised): 17 to 22 min each on 32 vCPUs (AMD EPYC).", "r²SCAN relaxation, with its SCF unconverged, 3 runs (20 atoms, spin-polarised): from 3.7 min (80 k-points) to 11 min (180 k-points) on 16 vCPUs (AMD EPYC), summing to 24 min.", "r²SCAN relaxation, 2 runs (20 atoms, spin-polarised): 5.9 min (80 k-points, 5 steps) and 29 min (100 k-points, 6 steps) on 16 vCPUs (AMD EPYC).", "r²SCAN relaxation, 2 runs (20 atoms, spin-polarised): 21 min (80 k-points, 6 steps) and 32 min (180 k-points, 5 steps) on 32 vCPUs (AMD EPYC).", "r²SCAN single point, with its SCF unconverged, 3 runs (20 atoms, spin-polarised): from 3.5 min (80 k-points, light settings) to 6.6 min (180 k-points) on 16 vCPUs (AMD EPYC), summing to 16 min.", "r²SCAN single point with band energies, with its SCF unconverged, 2 runs (20 atoms, 180 k-points, spin-polarised): 5.0 min (bands at 114 k-points) and 5.6 min (bands at 18 k-points) on 16 vCPUs (AMD EPYC).", "r²SCAN single point with band energies, 2 runs (20 atoms, 180 k-points, spin-polarised): 19 min (bands at 18 k-points) and 20 min (bands at 114 k-points) on 16 vCPUs (AMD EPYC).", "Together these used 279 vCPU-hours."]}}